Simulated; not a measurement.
{"formula": "BaAg2SnSe2S2", "space_group": "C2", "property": "refractive index and optical absorption", "method": {"name": "r²SCAN+rVV10 by independent particles, moved to HSE06's gap, without excitons, local fields, phonons or spin–orbit coupling", "program": "dft", "known_error": "In our tests on 54 crystals with direct gaps over 1.2 eV, it missed the refractive index measured below the gap by 3% on average, while Abbe numbers were about a quarter too high, and absorption near the edge was often only half the measured."}, "notes": ["The onsets share the error of HSE06's gap. In our tests on 80 compounds of Cu or Ag, HSE06 missed the measured gap by 0.35 eV on average, and was usually too narrow.", "Coordinates of k are in the reciprocal axes of the conventional cell.", "The remaining notes are on the crystal's structure and ground state.", "r²SCAN+rVV10 puts Cu's and Ag's filled d levels too high, so such a compound's gap is typically 0.6 to 1.1 eV too narrow, and can close."], "caution": "Some of these results are doubtful; see the notes after them.", "values": {"refractive_index_at_long_wavelengths": 2.56, "electronic_permittivity": 6.56, "refractive_index_at_589_nm": 2.82, "refractive_index_at_589_nm_by_polarisation": {"perpendicular to the bc plane": 2.64, "along b": 2.9, "along c": 2.91}, "birefringence_at_long_wavelengths": 0.18, "birefringence_at_589_nm": 0.27, "abbe_number": null, "onset_of_direct_absorption_at_1_per_μm_eV": 2.34, "onset_above_band_gap_eV": 1.27, "onset_of_direct_absorption_at_10_per_μm_eV": 2.89, "direct_absorption_at_589_nm_per_μm": 0.44, "efficiency_of_an_ideal_solar_cell_0.5_μm_thick_by_direct_absorption_percent": 8.4}, "structure": {"cell": {"a": 10.749, "b": 7.295, "c": 7, "beta": 130.13}, "sites": [["Ag", "4c", 0.183, 0, 0.1677], ["Ba", "2a", 0, 0.4966, 0], ["Sn", "2b", 0, 0.0166, 0.5], ["Se", "4c", 0.1719, 0.8072, 0.465], ["S", "4c", 0.1713, 0.2009, 0.8723]], "relaxed_in": "r²SCAN+rVV10", "starting_structure": "a calculated one from the Open Quantum Materials Database"}, "ground_state": {"method": "r²SCAN+rVV10", "program": "dft", "energy_above_hull_meV_per_atom": 4, "magnetic_order": "none"}, "notes_on_the_results": {"notes": ["Every transition is moved up by 0.59 eV, which makes the least direct gap 1.48 eV, as in HSE06. The band gap in HSE06 is 1.07 eV, and without phonons nothing is absorbed between the two.", "The transition across r²SCAN+rVV10's least direct gap, at the zone-boundary point k = (1, 0, 0), is weak: its Kane energy 2|p|²/m is 0.06 eV, as a mean over polarisations. The first transition at that point whose mean Kane energy is 1 eV or more lies 1.44 eV higher.", "Direct absorption that is under 1 per μm, but can still matter in a thick piece, begins at the least direct gap of 1.48 eV.", "Some polarisation reaches 1 per μm at 2.15 eV, and at 2.55 eV all of them do, a spread of 0.40 eV. The first polarisation lies at 7° from c and the last nearly perpendicular to the bc plane, 89° apart.", "Up to 8 eV, the mean ε₂, smoothed, has peaks of 6.9 at 3.7 eV, 7.1 at 4.7 eV and 8.4 at 6.2 eV.", "Light of 589 nm lies above the direct gap, so the index there is the real part of a complex one, which we haven't tested and which can change fast with the wavelength. The mean index rises by 0.2921 from 656 to 486 nm, for an Abbe number of 6.2, which doesn't count, since the crystal absorbs at or near those wavelengths.", "Sunlight (AM1.5G) offers 44.8 mA/cm² above the band gap of 1.07 eV, of which a film 500 nm thick on a mirror, with no reflection at its front, absorbs 12.2 by direct transitions. With only the radiative loss of a perfect absorber with that gap, a film's efficiency would be 8.4%. With so indirect a gap a real film also absorbs with a phonon's help, as silicon does, and could be far more efficient."]}, "run_times": {"this_property": ["HSE06 single point with band energies (8 atoms, 80 k-points, bands at 1 k-point): 39 s on 16 vCPUs (AMD EPYC).", "r²SCAN+rVV10 single point with independent-particle optics, 2 runs (8 atoms, 180 k-points): 55 s (1 k-point for the optics, 18 empty bands) and 9.8 min (44 empty bands) on 4 vCPUs (AMD EPYC).", "Together these used 53 vCPU-minutes."]}}